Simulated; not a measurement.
{"formula": "CsLiHgTe2", "space_group": "I-4m2", "property": "point defect", "of": {"defect": "Yb on Hg's site"}, "method": {"name": "r²SCAN+rVV10 supercell at one k-point, searched from several starting structures in PBEsol, corrected for its size, and set against HSE06's band edges", "program": "VASP 6.6.1, with our DFT code for the band edges and the permittivity, and pydefect 0.10.1 for the correction", "known_error": "Levels of a 4f shell weren't checked against measurement, but in r²SCAN Eu's lay 1.1 and 2.9 eV nearer the valence band, in two crystals, than an empirical model of spectra puts them; formation energies were 0.5 eV off for Schottky and Frenkel pairs, nearly all in halides, and a like calculation of neutral oxygen vacancies was 0.8 eV off."}, "notes": ["Charges from +2 to −2 were calculated, in a supercell of 50 atoms whose images lie 10.7 Å apart. There, at one mean-value k-point, away from Γ, VASP relaxed 15 defect structures with PBEsol, and then, with r²SCAN+rVV10, the best at each charge that the defect held. A relaxation stops, often at its first step in the second functional, once it is predicted to gain under 4 meV more in the first or 8 meV in the second, and that gain is counted. One that runs out of steps may have up to 50 meV left. The size correction (after Kumagai and Oba) uses a static permittivity of 10.1 to 13.8 by axis.", "An electron that might trap itself beside it wasn't sought. Only the nearest neighbours are listed, so longer bonds may be left out.", "The remaining notes are on the crystal's structure and ground state.", "Without spin–orbit coupling, a narrow gap in r²SCAN+rVV10 of a compound of Sb, Te, Hg or Tl can be too wide as well as too narrow.", "With spin–orbit coupling a gap in r²SCAN+rVV10 is usually too narrow, so it needn't be nearer the real one than the gap without."], "caution": "Some of these results are doubtful; see the notes after them.", "structure": {"cell": {"a": 4.621, "c": 15.528}, "sites": [["Cs", "2a", 0, 0, 0], ["Li", "2c", 0, 0.5, 0.25], ["Hg", "2d", 0, 0.5, 0.75], ["Te", "4e", 0, 0, 0.3593]], "relaxed_in": "r²SCAN+rVV10", "starting_structure": "a guess, made by putting other elements into another crystal's structure, and relaxing or resizing it with learned potentials"}, "values": {"stable_charges": null, "transition_levels": null, "formation_energy_with_fermi_level_at_valence_band_top_eV": null, "formation_energy_with_fermi_level_in_mid_gap_eV": null}, "ground_state": {"method": "r²SCAN+rVV10", "program": "our DFT code", "energy_above_hull_meV_per_atom": 0, "magnetic_order": "none"}, "notes_on_the_results": {"notes": ["The band edges are HSE06's, by our DFT code, 1.5 eV apart. Aligned by the mean electrostatic potential, HSE06's valence-band top lies 0.23 eV below r²SCAN+rVV10's, and its conduction-band bottom 0.17 eV above r²SCAN+rVV10's, whose gap is 1.10 eV with the supercell's settings. These values leave out spin–orbit coupling, which narrows the ground state's gap by 0.22 eV. Unless it is said below, a deep level stays put while those edges move, so its depth changes by that edge's shift.", "The defect's levels aren't settled, since at a charge of +2, +1, −1 and −2 a run didn't finish or didn't settle.", "The study goes on without counting those runs of the defect, so none of the numbers below is settled. That leaves no calculated state at a charge of +2, +1, −1 and −2, though one there may be stable. It may lie far lower, so any formation energy below may be far too high, and any charge beyond those that were calculated is a guess. The states that are counted give no level in the gap.", "At a charge of 0, it has 4 Te at 2.96 Å and 4 Li at 3.38 Å, where Hg had 4 Te at 2.87 Å and 4 Li at 3.27 Å.", "Formation energy, not settled: 0.73 eV with the Fermi level in mid-gap (0.73 eV at the valence-band top and 0.73 eV at the conduction-band bottom), under the conditions of growth that favour the defect most, with chemical potentials, counted from the elements at 0 K, of −2.98 eV for Yb and 0.00 eV for Hg, in equilibrium with elemental Hg, solid Li₂Te from the Materials Project, solid CsLiTe (structure by analogy) and solid CsYb₃Te₄ (structure by analogy).", "At a charge of +2, +1, 0, −1 and −2 at least one starting structure didn't settle, or rearranged the whole cell, and is left out. Where Yb has a partly filled d or f shell, its levels are less sure, since r²SCAN misplaces such a shell. Spin–orbit coupling is left out, though it is strong in the f shell of Yb. Not every starting structure settled in the search for a distortion that traps a hole at a charge of 0, so a lower state at a charge of +1 may have been missed.", "The remaining notes are on the crystal's structure and ground state.", "Learned potentials relaxed some other structures of this formula and put them higher, and DFT didn't calculate them, so one may still be lower."]}, "run_times": {"this_property": ["Our DFT code, r²SCAN single point, 2 runs (5 atoms): 5 s (75 k-points) and 7 s (243 k-points) on 4 vCPUs (Intel Xeon).", "Our DFT code, r²SCAN single point with band energies, 3 runs (5 atoms): from 9 s (75 k-points, bands at 3 k-points) to 16 s (75 k-points, bands at 54 k-points) on 4 vCPUs (Intel Xeon), summing to 36 s.", "Our DFT code, HSE06 single point (5 atoms, 147 k-points): 51 s on 16 vCPUs (Intel Xeon).", "Our DFT code, r²SCAN DFPT Γ-point phonons, permittivity and Born charges with their ground state (5 atoms, 147 k-points, 588-point k-mesh for the density and further k-points of its own for the field's response): 61 s on 16 vCPUs (Intel Xeon).", "pydefect, finite-size charge corrections, 7 runs: 2 to 3 s each on 4 vCPUs (AMD EPYC), summing to 15 s.", "Its runs, timed or not, include those on the perfect crystal, and any on an element, but not those behind its hull of competing phases."]}}